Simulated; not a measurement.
{"formula": "HfRhZn3", "space_group": "P2_1/m", "property": "optical response and colour of a metal", "method": {"name": "r²SCAN", "program": "dft", "known_error": "In our tests on 21 metals, its reflectance near 633 nm missed the measured one by 4 percentage points in the median, but by 19 to 28 in copper, TiN and AuAl₂, and in an earlier test by 38 in VN."}, "notes": ["The spectrum is that of independent particles, without local fields or spin–orbit coupling. The free electrons' damping isn't calculated, but taken as 0.1 eV. The transitions between bands are smeared by 0.1 eV, and their lifetimes, which would smooth peaks and dips, are left out.", "A reflectance is a flat surface's at normal incidence, and the colour is that of its mirror reflection in daylight. They and ε are means over polarisations. The film is free-standing and has that mean ε, and the sunlight is AM1.5G. The sphere is far smaller than the wavelength, and a value for a range is a mean over photon energy.", "The lowest plasmon is taken as the first energy at which ε₁ rises through zero with an ε₂ under 2, or under 5 if that zero is sharp. The strongest peak of energy loss can lie far higher. Over 8 eV ε₁ often grazes zero, so the plasmon can be many eV wide, and another zero could have counted. Its energy hasn't been tested against measurement."], "values": {"unscreened_plasma_energy_of_free_electrons_eV": 3.25, "least_unscreened_plasma_energy_over_polarisations_eV": 2.76, "polarisation_of_plasmon_and_onset": "in the direction in which the crystal conducts best", "lowest_plasmon_eV": 14.48, "interband_onset_eV": null, "reflectance_percent": {"450 nm": 52, "550 nm": 54, "633 nm": 58, "650 nm": 58}, "permittivity_at_633_nm": {"ε1": -0.79, "ε2": 25}, "interband_ε2": {"0.5 eV": 33, "0.75 eV": 30, "1 eV": 38, "1.25 eV": 38, "1.5 eV": 34, "2 eV": 24, "3 eV": 17, "5 eV": 8.8}, "plasmonic_quality_−ε1/ε2_at_633_nm": 0.03, "colour_CIELAB": {"L*": 79, "a*": 2, "b*": 3, "C*": 3}, "sunlight_absorbed_by_an_opaque_piece_percent": 43, "daylight_through_a_10_nm_film_percent": 21, "width_of_hyperbolic_range_eV": 0.0, "absorption_of_a_small_sphere_in_water_um2_per_um3": {"400 to 700 nm": 13, "700 to 1350 nm": 3.6}, "mean_interband_ε2_from_800_to_2500_nm": 35}, "structure": {"cell": {"a": 5.162, "b": 5.066, "c": 5.885, "beta": 91.76}, "sites": [["Hf", "2e", 0.1399, 0.25, 0.1889], ["Rh", "2e", 0.9142, 0.25, 0.6332], ["Zn", "2e", 0.6289, 0.25, 0.9656], ["Zn", "4f", 0.3493, 0.0068, 0.6679]], "relaxed_in": "r²SCAN", "starting_structure": "a calculated one from the Alexandria database"}, "ground_state": {"method": "r²SCAN", "program": "dft", "energy_above_hull_meV_per_atom": 70, "magnetic_order": "none"}, "notes_on_the_results": {"notes": ["The free electrons' plasma energy is 3.25 eV (3.7 at 6° from c, 3.2 along b and 2.8 nearly perpendicular to the bc plane). The plasmon is given for light polarised in the direction in which the crystal conducts best. That polarisation's ε₁ first rises through zero at 0.56 eV, but with an ε₂ of 36 that is too damped to count as a plasmon. The lowest zero that is sharp, or has little loss, is the plasmon at 14.48 eV.", "Up to 8 eV, the mean ε₂ of the transitions between bands has a local peak of 42 at 1.1 eV. For light polarised in the direction in which the crystal conducts best, the ε₂ of the transitions between bands is already over 1 at 0.3 eV, the lowest energy that is looked at, so no onset is given. A clear window, in which it stays under 1 just above the plasmon, is looked for only where the plasmon lies under 5 eV.", "At 633 nm, by axis, ε is −6.8 + 23i at 34° from a, 0.35 + 27i along b and 4.1 + 24i at 32° from c. Depending on the polarisation, the reflectance runs from 56 to 58%, a contrast of 2 points.", "The absorption of a small sphere of it in water has no strong, clear peak between 0.5 and 5 eV, but rises to 61 μm² per μm³ by 5 eV. The sphere's plasmon needs ε₁ near −3.5 and a small ε₂.", "From 1.35 eV to 3.89 eV, ε₁ is negative for one polarisation and positive for another, and that is the widest of several such stretches. But to count as hyperbolic it has to be larger in size than ε₂ in both, and no such range is 0.05 eV wide. Within that stretch it comes nearest at 2.96 eV, where ε is −4.0 + 16i along a and 3.2 + 14i along c."]}, "run_times": {"this_property": ["r²SCAN single point with independent-particle optics (10 atoms, 360 k-points, 180-point k-mesh for the optics, 147 bands, k·p interpolation between the k-points): 4.4 min on 4 vCPUs (Intel Xeon)."]}}